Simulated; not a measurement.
{"formula": "NaMnPO4", "space_group": "Cmcm", "property": "relaxed structure and formation energy", "method": {"name": "r²SCAN+U (U = 1.7 eV on Mn)", "program": "dft", "known_error": "On oxides and halides with a U in our tests, it missed measured formation enthalpies by 0.03 eV per atom and volumes by 1% on average. Its competing phases and elements may have used any of our builds. Put on one zero, their energies agreed within 0.13 meV per atom in nine of ten, but about one magnetic run in fifty ended in another state."}, "notes": ["A learned potential took the relaxation's first steps, and DFT finished it. No distortion of lower symmetry was looked for, except any that an order of spins or orbitals brings, so the crystal may be unstable against one.", "The hull is built from a list of measured and predicted phases of these elements, in the same method. Most of those were relaxed by a learned potential and then loosely by DFT, which in a few left the potential's cell as it was.", "The energies of the metals with a U, and of O₂, F₂ and Cl₂, each have a shift that is fitted to measured formation enthalpies.", "A label such as O1 counts that element's sites, in the structure's order.", "The formation energy is relative to bcc Na, Mn's fitted energy, black P (measured enthalpies usually start from red P or else from white P, which lies higher) and O₂'s fitted energy.", "In our tests on oxides of divalent Mn or Ni, the gap in r²SCAN with a U was mostly too narrow, by up to 1.8 eV.", "r²SCAN+U can choose the wrong magnetic order, or give one to a crystal that really has none."], "caution": "Some of these results are doubtful; see the notes after them.", "structure": {"cell": {"a": 5.445, "b": 8.552, "c": 6.849}, "sites": [["Na", "4c", 0, 0.3136, 0.25], ["Mn", "4a", 0, 0, 0], ["P", "4c", 0, 0.6591, 0.25], ["O", "8f", 0, 0.2382, 0.5679], ["O", "8g", 0.232, 0.5517, 0.25]], "relaxed_in": "r²SCAN+U (U = 1.7 eV on Mn)", "before_relaxation": {"source": "a calculated one from the Open Quantum Materials Database", "space_group": "Cmcm", "cell": {"a": 5.471, "b": 8.579, "c": 6.676}, "sites": [["Na", "4c", 0, 0.3142, 0.25], ["Mn", "4a", 0, 0, 0], ["P", "4c", 0, 0.657, 0.25], ["O", "8f", 0, 0.2394, 0.5641], ["O", "8g", 0.2312, 0.5481, 0.25]]}}, "values": {"formation_energy_eV_per_atom": -2.472, "energy_above_hull_meV_per_atom": 12, "band_gap_eV": 4.04, "gap_is_direct": false, "least_direct_gap_eV": 4.46, "density_g_per_cm3": 3.6, "volume_Å3_per_atom": 11.39, "magnetic_order": "antiferromagnetic", "kind_of_order_is_decided_in_this_method": true, "net_moment_μB_per_formula_unit": 0.0, "dimensions_of_bonding": 3, "is_polar": false, "nearest_neighbours_Å": {"P–O": 1.53, "Mn–O": 2.09, "Na–O": 2.27}, "neighbours": {"Na": "6 O (2 at 2.27, 2 at 2.40 and 2 at 2.67 Å) [4 more O at 3.03 Å]", "Mn": "6 O (2 at 2.09 and 4 at 2.29 Å) [MnO₆ octahedron, angles 79 to 101°]", "P": "4 O (2 at 1.53 and 2 at 1.56 Å)", "O1": "1 P at 1.53 Å, 1 Mn at 2.09 Å and 1 Na at 2.27 Å", "O2": "1 P at 1.56 Å, 2 Mn at 2.29 Å and 2 Na at 2.40 and 2.67 Å"}, "shortest_distances_of_other_pairs_Å": {"Na–P": 2.96, "Na–Mn": 3.18, "Mn–Mn": 3.42}, "lowest_mixture_of_other_formulas": [{"formula": "Na4Mn3(PO4)2(P2O7)", "space_group": "Pna2_1", "share_of_atoms": 0.929, "formation_energy_eV_per_atom": -2.484}, {"formula": "MnO", "space_group": "Fm-3m", "share_of_atoms": 0.071, "formation_energy_eV_per_atom": -1.97, "structure_is_from": "the Materials Project"}], "energy_above_that_mixture_meV_per_atom": -26}, "measured": ["Measured on NaMnPO4 (Pnma): band gap 5.18 eV (powder, UV-vis absorption).", "Measured on NaMnPO4 (natrophilite, Pnma): density 3.41 g/cm³ (single crystal).", "Measured on NaMnPO4 (natrophilite, olivine type, Pnma): density 3.41 g/cm³ (measured specific gravity, natural mineral).", "Measured on NaMnPO4 (Pnma): volume 11.46 Å³/atom (diffraction)."], "notes_on_the_results": {"notes": ["Through its 6 O, Na shares faces with 2 Mn, an edge with 1 P, and corners with 4 Na (Na–O–Na 179°), 4 Mn and 4 P. Through its 6 O, Mn shares faces with 2 Na, edges with 2 Mn, and corners with 4 Na and 6 P. Through its 4 O, P shares an edge with 1 Na, and corners with 4 Na and 6 Mn.", "The crystal lies 12 meV per atom above another structure of this formula, one from the Materials Project in space group Pnma. That structure has a formation energy of −2.485 eV per atom and 11.9 Å³ per atom, and is listed with 28 atoms in its primitive cell. On its own mesh of k-points, that structure's gap is 3.8 eV in r²SCAN+U (a full calculation may find another magnetic order, and a gap that differs by about 1 eV). The Materials Project or the COD lists a sample in that space group.", "In rougher runs, whose k-points may differ, another magnetic order lies only 2.2 meV per Mn above the one that is given, and has a gap in r²SCAN+U that is about 0.4 eV narrower.", "Occupations of the d shells' natural orbitals, out of 1 for each spin, with U = 1.7 eV on Mn: Mn, majority 1.00 × 3, 0.99 × 2 and minority 0.09, 0.06, 0.03, 0.02, 0.01.", "The band gap is indirect, from the zone-boundary point k = (0.5, 0.5, 0.5) to Γ. The least direct gap lies at Γ. Here k is in the reciprocal axes of the conventional cell."]}, "run_times": {"relaxation_and_ground_state": ["The learned potential PET-OMat, first guess at the structure, which DFT may not use (14 atoms): 11 s on 4 vCPUs (AMD EPYC).", "r²SCAN+U single point, 11 runs (spin-polarised): from 11 s (14 atoms, 60 k-points, light settings) to 34 s (28 atoms, 30 k-points, light settings) on 4 vCPUs (Intel Xeon), summing to 3.4 min.", "r²SCAN+U single point, 5 runs (spin-polarised): from 12 s (28 atoms, 64 k-points, light settings) to 21 s (14 atoms, 240 k-points) on 16 vCPUs (Intel Xeon), summing to 80 s.", "r²SCAN+U relaxation (14 atoms, 60 k-points, spin-polarised, 7 steps): 9 s on 16 vCPUs (Intel Xeon).", "r²SCAN+U single point with band energies, 2 runs (14 atoms, 240 k-points, spin-polarised): 13 s (bands at 48 k-points) and 20 s (bands at 117 k-points) on 16 vCPUs.", "Together these used 47 vCPU-minutes."]}}